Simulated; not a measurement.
{"formula": "La2O2(SeO4)", "space_group": "C2/c", "property": "infrared spectrum", "method": {"name": "r²SCAN, from the harmonic vibrations at Γ and the Born charges", "program": "dft", "known_error": "In our tests of r²SCAN on 200 measured infrared and Raman lines of 41 crystals, half of the frequencies were within 1.6% and nine in ten within 7%, soft ones worst, but no intensity was compared with a measurement."}, "notes": ["By symmetry, the optical modes are 13Ag + 14Bg, seen in Raman spectra alone; and 12Au + 12Bu, seen in infrared spectra alone.", "Only a few kinds of bond are examined in naming a mode's motion, so it may also stretch others.", "The lines are at their harmonic, transverse frequencies. Stability away from Γ wasn't calculated. Intensities are areas, averaged over directions and for a mole of the formula as it's written. A relative one has the largest as 100, and is null where symmetry forbids the line. Brackets give the direction of the field that is absorbed. Only the main shares of the kinetic energy are given.", "The remaining notes are on the crystal's structure and ground state.", "The gap in r²SCAN is typically 20 to 30% too narrow, by our tests."], "structure": {"cell": {"a": 14.557, "b": 4.386, "c": 8.491, "beta": 107.18}, "sites": [["La", "8f", 0.1708, 0.0065, 0.0853], ["Se", "4e", 0, 0.4542, 0.25], ["O", "8f", 0.001, 0.2301, 0.4067], ["O", "8f", 0.0985, 0.3397, 0.7982], ["O", "8f", 0.2463, 0.4811, 0.6232]], "relaxed_in": "r²SCAN", "starting_structure": "a calculated one from the Open Quantum Materials Database"}, "values": {"infrared_active_lines": 24, "strongest_line_cm-1": 281, "its_intensity_km_per_mol": 1291, "total_intensity_km_per_mol": 6134, "highest_polar_longitudinal_frequency_cm-1": 915, "lines": [{"frequency_cm-1": 85, "symmetry": "Au (∥ b)", "relative_intensity": 3, "raman_active": false, "kinetic_energy": "La 71%, O 18%"}, {"frequency_cm-1": 86, "symmetry": "Bg", "relative_intensity": null, "raman_active": true, "kinetic_energy": "La 74%"}, {"frequency_cm-1": 105, "symmetry": "Ag", "relative_intensity": null, "raman_active": true, "kinetic_energy": "La 97%"}, {"frequency_cm-1": 106, "symmetry": "Au (∥ b)", "relative_intensity": 7, "raman_active": false, "kinetic_energy": "La 52%, O 27%, Se 21%"}, {"frequency_cm-1": 107, "symmetry": "Bu (⊥ b)", "relative_intensity": 0, "raman_active": false, "kinetic_energy": "La 93%"}, {"frequency_cm-1": 109, "symmetry": "Bu (⊥ b)", "relative_intensity": 9, "raman_active": false, "kinetic_energy": "Se 34%, O 33%, La 33%", "motion": "shifts SeO₄ groups"}, {"frequency_cm-1": 118, "symmetry": "Bg", "relative_intensity": null, "raman_active": true, "kinetic_energy": "Se 52%, O 42%", "motion": "shifts SeO₄ groups"}, {"frequency_cm-1": 127, "symmetry": "Ag", "relative_intensity": null, "raman_active": true, "kinetic_energy": "La 96%"}, {"frequency_cm-1": 128, "symmetry": "Bg", "relative_intensity": null, "raman_active": true, "kinetic_energy": "La 95%"}, {"frequency_cm-1": 132, "symmetry": "Ag", "relative_intensity": null, "raman_active": true, "kinetic_energy": "Se 50%, O 44%", "motion": "shifts SeO₄ groups"}, {"frequency_cm-1": 137, "symmetry": "Bu (⊥ b)", "relative_intensity": 15, "raman_active": false, "kinetic_energy": "O 37%, La 31%, Se 31%", "motion": "shifts SeO₄ groups"}, {"frequency_cm-1": 141, "symmetry": "Bg", "relative_intensity": null, "raman_active": true, "kinetic_energy": "Se 44%, O 33%, La 23%", "motion": "shifts SeO₄ groups"}, {"frequency_cm-1": 160, "symmetry": "Bg", "relative_intensity": null, "raman_active": true, "kinetic_energy": "O 84%", "motion": "turns SeO₄ groups"}, {"frequency_cm-1": 163, "symmetry": "Bu (⊥ b)", "relative_intensity": 4, "raman_active": false, "kinetic_energy": "O 93%", "motion": "turns SeO₄ groups"}, {"frequency_cm-1": 176, "symmetry": "Au (∥ b)", "relative_intensity": 1, "raman_active": false, "kinetic_energy": "O 97%", "motion": "turns SeO₄ groups"}, {"frequency_cm-1": 183, "symmetry": "Bg", "relative_intensity": null, "raman_active": true, "kinetic_energy": "La 81%, O 17%"}, {"frequency_cm-1": 184, "symmetry": "Bu (⊥ b)", "relative_intensity": 2, "raman_active": false, "kinetic_energy": "O 90%", "motion": "turns SeO₄ groups"}, {"frequency_cm-1": 185, "symmetry": "Ag", "relative_intensity": null, "raman_active": true, "kinetic_energy": "O 93%", "motion": "turns SeO₄ groups"}, {"frequency_cm-1": 189, "symmetry": "Au (∥ b)", "relative_intensity": 0, "raman_active": false, "kinetic_energy": "La 95%"}, {"frequency_cm-1": 192, "symmetry": "Ag", "relative_intensity": null, "raman_active": true, "kinetic_energy": "La 92%"}, {"frequency_cm-1": 229, "symmetry": "Bg", "relative_intensity": null, "raman_active": true, "kinetic_energy": "O 99%", "motion": "turns SeO₄ groups"}, {"frequency_cm-1": 254, "symmetry": "Au (∥ b)", "relative_intensity": 73, "raman_active": false, "kinetic_energy": "O 92%", "motion": "stretches La–O"}, {"frequency_cm-1": 279, "symmetry": "Ag", "relative_intensity": null, "raman_active": true, "kinetic_energy": "O 99%", "motion": "stretches La–O"}, {"frequency_cm-1": 281, "symmetry": "Bu (⊥ b)", "relative_intensity": 100, "raman_active": false, "kinetic_energy": "O 92%", "motion": "stretches La–O"}, {"frequency_cm-1": 307, "symmetry": "Bg", "relative_intensity": null, "raman_active": true, "kinetic_energy": "O 95%"}, {"frequency_cm-1": 318, "symmetry": "Bu (⊥ b)", "relative_intensity": 16, "raman_active": false, "kinetic_energy": "O 97%", "motion": "stretches La–O"}, {"frequency_cm-1": 332, "symmetry": "Au (∥ b)", "relative_intensity": 31, "raman_active": false, "kinetic_energy": "O 95%", "motion": "stretches La–O"}, {"frequency_cm-1": 343, "symmetry": "Ag", "relative_intensity": null, "raman_active": true, "kinetic_energy": "O 93%", "motion": "stretches La–O"}, {"frequency_cm-1": 349, "symmetry": "Au (∥ b)", "relative_intensity": 0, "raman_active": false, "kinetic_energy": "O 99%", "motion": "bends SeO₄ groups"}, {"frequency_cm-1": 363, "symmetry": "Ag", "relative_intensity": null, "raman_active": true, "kinetic_energy": "O 89%", "motion": "bends SeO₄ groups"}, {"frequency_cm-1": 368, "symmetry": "Au (∥ b)", "relative_intensity": 12, "raman_active": false, "kinetic_energy": "O 77%, Se 23%", "motion": "bends SeO₄ groups"}, {"frequency_cm-1": 376, "symmetry": "Bg", "relative_intensity": null, "raman_active": true, "kinetic_energy": "O 97%", "motion": "stretches La–O"}, {"frequency_cm-1": 376, "symmetry": "Ag", "relative_intensity": null, "raman_active": true, "kinetic_energy": "O 99%", "motion": "bends SeO₄ groups"}, {"frequency_cm-1": 384, "symmetry": "Au (∥ b)", "relative_intensity": 3, "raman_active": false, "kinetic_energy": "O 94%", "motion": "bends SeO₄ groups"}, {"frequency_cm-1": 387, "symmetry": "Ag", "relative_intensity": null, "raman_active": true, "kinetic_energy": "O 100%", "motion": "stretches La–O"}, {"frequency_cm-1": 397, "symmetry": "Bu (⊥ b)", "relative_intensity": 65, "raman_active": false, "kinetic_energy": "O 83%", "motion": "stretches La–O"}, {"frequency_cm-1": 398, "symmetry": "Ag", "relative_intensity": null, "raman_active": true, "kinetic_energy": "O 91%", "motion": "bends SeO₄ groups"}, {"frequency_cm-1": 408, "symmetry": "Bu (⊥ b)", "relative_intensity": 10, "raman_active": false, "kinetic_energy": "O 78%, Se 22%", "motion": "bends SeO₄ groups"}, {"frequency_cm-1": 423, "symmetry": "Bg", "relative_intensity": null, "raman_active": true, "kinetic_energy": "O 87%", "motion": "bends SeO₄ groups"}, {"frequency_cm-1": 444, "symmetry": "Bg", "relative_intensity": null, "raman_active": true, "kinetic_energy": "O 82%, Se 17%", "motion": "bends SeO₄ groups"}, {"frequency_cm-1": 473, "symmetry": "Au (∥ b)", "relative_intensity": 0, "raman_active": false, "kinetic_energy": "O 98%", "motion": "stretches La–O"}, {"frequency_cm-1": 477, "symmetry": "Bu (⊥ b)", "relative_intensity": 0, "raman_active": false, "kinetic_energy": "O 92%", "motion": "bends SeO₄ groups"}, {"frequency_cm-1": 483, "symmetry": "Bg", "relative_intensity": null, "raman_active": true, "kinetic_energy": "O 94%", "motion": "stretches La–O"}, {"frequency_cm-1": 825, "symmetry": "Bu (⊥ b)", "relative_intensity": 43, "raman_active": false, "kinetic_energy": "O 80%, Se 20%", "motion": "stretches Se–O antisymmetrically"}, {"frequency_cm-1": 834, "symmetry": "Au (∥ b)", "relative_intensity": 0, "raman_active": false, "kinetic_energy": "O 100%", "motion": "stretches Se–O symmetrically"}, {"frequency_cm-1": 839, "symmetry": "Ag", "relative_intensity": null, "raman_active": true, "kinetic_energy": "O 100%", "motion": "stretches Se–O symmetrically"}, {"frequency_cm-1": 849, "symmetry": "Au (∥ b)", "relative_intensity": 43, "raman_active": false, "kinetic_energy": "O 79%, Se 21%", "motion": "stretches Se–O antisymmetrically"}, {"frequency_cm-1": 857, "symmetry": "Ag", "relative_intensity": null, "raman_active": true, "kinetic_energy": "O 81%, Se 19%", "motion": "stretches Se–O antisymmetrically"}, {"frequency_cm-1": 875, "symmetry": "Bg", "relative_intensity": null, "raman_active": true, "kinetic_energy": "O 78%, Se 22%", "motion": "stretches Se–O antisymmetrically"}, {"frequency_cm-1": 881, "symmetry": "Bu (⊥ b)", "relative_intensity": 37, "raman_active": false, "kinetic_energy": "O 78%, Se 22%", "motion": "stretches Se–O antisymmetrically"}, {"frequency_cm-1": 883, "symmetry": "Bg", "relative_intensity": null, "raman_active": true, "kinetic_energy": "O 78%, Se 21%", "motion": "stretches Se–O antisymmetrically"}]}, "ground_state": {"method": "r²SCAN", "program": "dft", "energy_above_hull_meV_per_atom": 0, "magnetic_order": "none"}, "notes_on_the_results": {"notes": ["The Born charges, as means over directions and each element's atoms, are 4.16 for La, 3.67 for Se and −2.00 for O. A line's dipole needn't follow from the mean Born charges, since their principal values run from −3.09 to −1.07 for O."]}, "run_times": {"this_property": ["r²SCAN DFPT Γ-point phonons, permittivity and Born charges with their ground state (18 atoms, 36 k-points, further k-points of its own for the field's response): 31 s on 16 vCPUs (AMD EPYC)."]}}